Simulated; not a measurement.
{"formula": "Rh2Al9", "space_group": "P2_1/c", "property": "plasma frequency and Fermi velocity", "method": {"name": "r²SCAN", "program": "The DFT code and BoltzTraP2 26.3.1", "known_error": "In our tests on 28 metals, its plasma frequencies missed the measured ones by 13% in the median and were mostly too high, most of all in the magnets Fe and FeSn, at 1.7 and 2.6 times the measured."}, "notes": ["BoltzTraP2 interpolated the bands from 1245 irreducible k-points. The sums over the Fermi surface are at 300 K, without spin–orbit coupling. The plasma frequency is Drude's, unscreened. All electrons are taken to have one mean free path λ, which isn't calculated. Correlations that make electrons heavier are left out."], "caution": "Some of these results are doubtful; see the notes after them.", "values": {"plasma_frequency_eV": 3.4, "rms_fermi_velocity_1e5_m_per_s": 5.66, "resistivity_times_mean_free_path_1e-16_ohm_m2": 26.3, "lowest_plasma_frequency_eV": 2.66, "highest_plasma_frequency_eV": 4.06, "resistivity_times_mean_free_path_along_best_axis_1e-16_ohm_m2": 19.7, "resistivity_times_mean_free_path_along_worst_axis_1e-16_ohm_m2": 37.5}, "structure": {"cell": {"a": 6.322, "b": 6.422, "c": 8.677, "beta": 95.13}, "sites": [["Rh", "4e", 0.2638, 0.1229, 0.8313], ["Al", "2a", 0, 0, 0], ["Al", "4e", 0.0966, 0.7121, 0.2264], ["Al", "4e", 0.2133, 0.1064, 0.5396], ["Al", "4e", 0.3883, 0.6956, 0.4965], ["Al", "4e", 0.4018, 0.0226, 0.2698]], "relaxed_in": "r²SCAN", "starting_structure": "a measured one from the Crystallography Open Database"}, "ground_state": {"method": "r²SCAN", "program": "dft", "energy_above_hull_meV_per_atom": 0, "magnetic_order": "none"}, "notes_on_the_results": {"notes": ["The plasma frequency is 4.06 eV at 2° from the normal to the bc plane, 3.34 at 2° from c and 2.66 along b, with a root mean square of 3.40.", "The resistivity times λ is 19.7 × 10⁻¹⁶ Ω m² along a, 27.1 normal to the ab plane and 37.5 along b, with a harmonic mean of 26.3.", "A check of the slopes at some points suggests that the interpolation makes the plasma frequency about 4% too low."]}, "run_times": {"this_property": ["r²SCAN single point with band energies, 8 runs (22 atoms, 120 k-points): from 16 s (bands at 73 k-points) to 73 s (bands at 623 k-points) on 16 vCPUs, summing to 4.8 min.", "BoltzTraP2, band interpolation and Boltzmann transport, 4 runs (22 atoms, 8 bands): from 5 s (73 irreducible k-points) to 14 s (1,245 irreducible k-points) on 4 vCPUs (AMD EPYC), summing to 35 s.", "Together these used 79 vCPU-minutes."]}}